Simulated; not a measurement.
{"formula": "Ag7NiF12", "space_group": "R-3", "property": "a calculation that gave no result", "of": {"calculation": "a core-hole calculation", "settings": {"element": "Ag", "functional": "r2scan+u"}}, "method": {"name": "a core-hole calculation in r²SCAN+U, for the crystal as relaxed in r²SCAN+U (U = 2.4 eV on Ni)", "program": "dft"}, "notes": ["The remaining notes are on the crystal's structure and ground state.", "r²SCAN+U can choose the wrong magnetic order, or give one to a crystal that really has none."], "caution": "The crystal's structure or ground state is in some doubt; see the notes after the results.", "structure": {"cell": {"a": 15.493, "c": 5.869}, "sites": [["Ag", "3a", 0, 0, 0], ["Ag", "18f", 0.076, 0.2454, 0.5053], ["Ni", "3b", 0, 0, 0.5], ["F", "18f", 0.0467, 0.6031, 0.0202], ["F", "18f", 0.0458, 0.9247, 0.6967]], "relaxed_in": "r²SCAN+U (U = 2.4 eV on Ni)", "starting_structure": "a calculated one from the Alexandria database"}, "ground_state": {"method": "r²SCAN+U", "program": "dft", "energy_above_hull_meV_per_atom": 93, "magnetic_order": "ferromagnetic"}, "notes_on_the_results": {"notes": ["The electrons did not reach self-consistency.", "The remaining notes are on the crystal's structure and ground state.", "The ground state's Fermi level lies about 0.6 eV below a gap of about 1.5 eV, with 3 holes between them for every 20 atoms.", "The crystal comes out as a metal with its U, which suits insulators: a U favours moments, and an order of charges or orbitals that would open a gap can be missed."]}, "run_times": {"this_calculation": ["r²SCAN+U single point (20 atoms, 56 k-points, spin-polarised): 14 s on 16 vCPUs (AMD EPYC).", "r²SCAN+U ΔSCF core-level binding energy from a ground state and a core-hole run (40 atoms, 28 k-points, spin-polarised): 2.1 min on 16 vCPUs (AMD EPYC).", "r²SCAN+U ΔSCF core-level binding energy from a ground state and a core-hole run, with its SCF unconverged (40 atoms, 28 k-points, spin-polarised): 10 min on 16 vCPUs (AMD EPYC).", "Together these used 3.4 vCPU-hours."]}}